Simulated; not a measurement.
{"formula": "Nd2Fe2Si2C", "space_group": "C2/m", "property": "magnetic ordering temperature, exchange couplings and magnons", "method": {"name": "r²SCAN linear response, with a classical Monte Carlo", "program": "Our DFT code and UppASD 6.0.2"}, "notes": ["The spins are turned slightly, with all the electrons free to relax, and the energy is mapped on E = −Σ J e·e over pairs of unit vectors, so a positive J favours parallel spins.", "The response is on a k-mesh of 420 points, with 152 empty bands and a smearing of 0.1 eV.", "The model leaves out anisotropy, which can hold a collinear order against a small gain.", "The Curie–Weiss temperature is much rougher than an ordering temperature, and can have the wrong sign where couplings compete.", "A coupling's neighbours are the number of such pairs that an atom of its first site has, on average.", "The remaining notes are on the crystal's structure and ground state.", "Nd is calculated as trivalent, with its 4f electrons held in the core, so their moment and levels are left out. Its PAW file is pslibrary's, regenerated with an added f projector that was set by agreement with VASP.", "r²SCAN can give a metal moments that are too large, or that the real one lacks, and can choose the wrong order."], "caution": "Some of these results are doubtful; see the notes after them.", "values": {"neel_temperature_without_4f_moments_K": null, "mean_field_temperature_without_4f_moments_K": null, "curie_weiss_temperature_without_4f_moments_K": -895, "model_keeps_the_order": false, "magnon_bandwidth_meV": null, "mean_spins_with_what_they_induce_μB": {"Fe": 1.5}, "chief_couplings": [{"pair": "Fe–Fe", "distance_Å": 3.04, "neighbours": 1, "spins": "opposed", "J_meV": -47.9}, {"pair": "Fe–Fe", "distance_Å": 3.04, "neighbours": 1, "spins": "parallel", "J_meV": 10.2}, {"pair": "Fe–Fe", "distance_Å": 3.61, "neighbours": 1, "spins": "opposed", "J_meV": -116.4}, {"pair": "Fe–Fe", "distance_Å": 4.04, "neighbours": 2, "spins": "opposed", "J_meV": -22.2}, {"pair": "Fe–Fe", "distance_Å": 5.32, "neighbours": 1, "spins": "parallel", "J_meV": 9.8}, {"pair": "Fe–Fe", "distance_Å": 5.42, "neighbours": 1, "spins": "parallel", "J_meV": 9.3}, {"pair": "Fe–Fe", "distance_Å": 5.42, "neighbours": 1, "spins": "parallel", "J_meV": 1.3}, {"pair": "Fe–Fe", "distance_Å": 5.45, "neighbours": 2, "spins": "half opposed", "J_meV": -5.2}, {"pair": "Fe–Fe", "distance_Å": 5.87, "neighbours": 4, "spins": "half opposed", "J_meV": -6.6}]}, "structure": {"cell": {"a": 11.021, "b": 4.043, "c": 7.059, "beta": 130.19}, "sites": [["Nd", "4i", 0.4421, 0, 0.7036], ["Fe", "4i", 0.1957, 0, 0.0925], ["Si", "4i", 0.1723, 0, 0.7354], ["C", "2a", 0, 0, 0]], "relaxed_in": "r²SCAN", "starting_structure": "a calculated one from the Materials Project"}, "ground_state": {"method": "r²SCAN", "program": "our DFT code", "energy_above_hull_meV_per_atom": 0, "magnetic_order_without_4f_moments": "antiferromagnetic"}, "notes_on_the_results": {"notes": ["With all its spins parallel, the crystal lies 72 meV per spin above this order in r²SCAN, which is far less than in the model. So its spins don't follow the model, and none of these values can be relied on.", "In this calculation it is a metal. The 4f spins of Nd are left out, since those electrons are held in the core. So these results are for the other spins alone. In the real crystal the 4f spins couple to those, which can change the order, its temperature and its magnons, most where the other spins' own couplings are weak.", "All of one atom's couplings add up to: Fe +245 meV. In such a sum each counts as positive where it favours this order. The model fades them out between 7 and 14 Å, and each sum is of the faded ones, though the chief couplings are given whole. Pairs that the crystal's symmetry relates have different couplings in this order, which no Heisenberg model on a rigid lattice would give. One cause may be that the order strains the cell, so that the pairs' lengths differ from those listed by up to 0.04 Å. The couplings are therefore averaged for all but the magnons, and then add up to: Fe +180 meV. In the model, parallel spins lie 206 meV per spin above this order, with the structure held.", "Cooled in UppASD, the model ends in a spiral or canted state, 1.0 meV per spin below this order. That gain is 1.1% of the cooled state's energy. In that state the Fe–Fe pairs at 3.04 Å that are opposed in this order have a mean cosine of 0.00, and the Fe–Fe pairs at 3.04 Å that are parallel in this order have a mean cosine of 0.00.", "In a classical Monte Carlo (UppASD) the cooled state orders at 206 K, against 705 K in mean field. Since that state isn't the collinear order that was calculated, neither of its temperatures is given as a value. Couplings from small turns may not hold so far from the calculated order, so they suggest only that turning some spins would lower it.", "The remaining notes are on the crystal's structure and ground state.", "In its magnetic order, a distortion strains the crystal by up to 0.3% and shifts atoms by up to 0.02 Å, which is averaged out in the structure that is given."]}, "run_times": {"this_property": ["Our DFT code, r²SCAN single point (14 atoms, 75 k-points, spin-polarised, light settings): 8 s on 16 vCPUs (AMD EPYC).", "Our DFT code, r²SCAN single point with exchange couplings (14 atoms, 420 k-points, spin-polarised): 77 min on 16 vCPUs (AMD EPYC).", "UppASD, classical Heisenberg Monte Carlo temperature scan with the model's ground state and spin waves (4 spins and 382 couplings per cell, supercells of some thousands of spins): 66 s on 16 vCPUs (AMD EPYC).", "Together these used 21 vCPU-hours."]}}